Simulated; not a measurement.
{"series": "Guests making the same hops into vacancies of amorphous Ta₅₀Si₂₀N₃₀, in which only the guest changes", "guest": "Zn", "host": "amorphous Ta₅₀Si₂₀N₃₀", "what": "One Zn atom on a site of Ta, hopping into a vacancy of that site's element beside it. A real glass needn't diffuse by vacancies, which can close up, above all when it's warm.", "method": "Plane-wave PAW DFT in our DFT code, in neutral cells at the host's own lattice, with a Gaussian smearing of 0.1 eV and no vibrational terms. r²SCAN relaxed the atoms to about 0.025 eV/Å, and ran climbing-image elastic bands to 0.06, at the one k-point (¼, ¼, ¼) and without the program's default test that a top has only one unstable direction. Its energies are single points with a search for lower electronic states, on a shifted 2×2×2 mesh, with a smooth cutoff centred on 510 eV, and are extrapolated to no smearing. PBEsol and RPBE have the same structures, scaled to the host's volume in that functional, with no relaxation or search of their own, so a very low barrier can come out negative. They start from r²SCAN's state, or for a foreign guest from V to Ni afresh, with a moment on it.", "search": "The learned potential PET-MAD-S 1.6 tried 24 random vacancies, each with up to three of its nearest like atoms. 23 stayed open at both ends of a hop with a barrier, and each took its easiest such hop. r²SCAN ran 12 of them for the host's own atom, and these are among those that it confirmed. So they aren't a fair sample of all its sites, and probably favour that atom over a guest. A guest starts from that atom's band. The potential also relaxed three bowed paths for it, and r²SCAN ran the lowest that went another way, if that was about as low. Other neighbours' hops, and the vacancy's way back round the guest, weren't tried.", "definitions": "The substitution energy is that of exchanging a host atom for the guest, with both elements as reservoirs. It and the binding count from any lower state to which the host relaxed once its atom was put back (host_settled_by_eV). A vacancy's formation energy is against its own element too. The binding is positive where the guest makes the vacancy cheaper to form. The barrier is the path's top over its start. The activation over the host's own atom is the guest's barrier, less that atom's on the same hop and less the binding. An element's reference is its crystal, relaxed in each functional: hexagonal close-packed Zn; body-centred cubic Ta. A rate is (kT/h) exp(−barrier/kT), with that prefactor assumed, for a guest that is already at the start. It ignores the hop back, and so is no rate of diffusion. Neighbours lie within 0.45 Å of the sum of the two covalent radii. Charges and volumes are Bader's, and are null where the program warned of unstable basins at or beside the guest, and for Be, whose charges proved erratic. Moments are Hirshfeld's, and in a host that is otherwise no magnet a small one on the cell alone may be an artefact. atoms_near lists those within 3.6 Å of the guest, by their x, y and z from it in Å. band is at the one k-point, and gives each image's distance of the guest from its start in Å, and its energy in eV. Of the other bands, an unfinished one was usually stopped as too high, so its top is no saddle, and one to no well ends under 0.05 eV below its top. band's_warnings are the program's own codes. estimated_change_at_a_relaxed_volume_eV comes from the pressures and the bulk modulus, and isn't included in any value.", "lab_check": "This sort of host hasn't been checked. In metallic glasses, changes between guests in the main method's mean activation over the host's own atom missed those in measured activation energies of diffusion by 105% of their size.", "known_errors": "Sites differ, and one guest's barriers in one host scatter by a median 60% of their mean. A missed path leaves a barrier too high. Twice as many bowed paths from another seed moved 48 barriers by a mean of 0.000 eV (0.0% of their mean size). Going from the one k-point to the mesh moved 1309 barriers of voids and vacancies by a mean of 0.05 eV (5% of their mean size), and a 3×3×3 mesh then moved 16 voids' barriers by a mean of 0.02 eV (1% of their mean size). VASP's r²SCAN, on the same structures, differed from 23 barriers by a mean of 0.005 eV (0.5% of their mean size). The test of a top's order left 13 voids' barriers unchanged, 12 of them in metallic glasses. Three more, in trial cells of nitrides, gave no comparison, as the repeat found a lower start. No larger cell was tried.", "the_host": {"cells": "3 periodic cells with no surface, chosen from four or five for a low energy and no strong Bragg peak, though so small a cell can be partly ordered or demixed. Learned potentials quenched them from the melt (NEP89, under 1 GPa, at about 9, 30 and 100 K/ps), with springs to keep hot anions from pairing. The learned PET-MAD-S 1.6 annealed each briefly and kept whichever of 750 or more local disturbances, swaps of unlike atoms among them, lowered it, and r²SCAN relaxed it to about zero stress. Such a glass can still settle further, and a deposited film can be more porous, less pure or crystalline.", "atoms_in_a_cell": {"N": 33, "Si": 22, "Ta": 55}, "in_r²SCAN_without_spin": {"density_g_cm3": 12.28, "one_cell's_rough_bulk_modulus_GPa": 220, "states_at_the_Fermi_level_per_eV_and_atom": 0.37, "mean_Bader_charges_e": {"N": -1.72, "Si": -0.85, "Ta": 1.37}}}, "over_the_hops": {"on_Ta_sites": {"substitution_energy_eV": {"count": 4, "mean": {"r²SCAN": 1.61, "PBEsol": 1.68, "RPBE": 1.47}, "r²SCAN's_range": [1.27, 1.84], "r²SCAN's_standard_error": 0.13, "methods'_agreement_beyond_0.05_eV": {"on_each_member's_sign": {"agree": 4, "disagree": 0}, "on_each_pair's_order": {"agree": 5, "disagree": 0, "too_close_to_tell": 1}}}, "binding_to_the_vacancy_eV": {"count": 3, "mean": {"r²SCAN": 0.13, "PBEsol": 0.08, "RPBE": 0.15}, "r²SCAN's_range": [-0.09, 0.38], "r²SCAN's_standard_error": 0.14, "methods'_agreement_beyond_0.05_eV": {"on_each_member's_sign": {"agree": 2, "disagree": 0, "too_close_to_tell": 1}, "on_each_pair's_order": {"agree": 3, "disagree": 0}}}, "barrier_eV": {"count": 2, "mean": {"r²SCAN": 0.61, "PBEsol": 0.6, "RPBE": 0.58}, "r²SCAN's_range": [0.13, 1.09], "r²SCAN's_standard_error": 0.48, "methods'_agreement_beyond_0.05_eV": {"on_each_member's_sign": {"agree": 2, "disagree": 0}, "on_each_pair's_order": {"agree": 1, "disagree": 0}}}, "activation_over_the_host's_own_atom_eV": {"count": 2, "mean": {"r²SCAN": -1.56, "PBEsol": -1.48, "RPBE": -1.44}, "r²SCAN's_range": [-2.15, -0.96], "r²SCAN's_standard_error": 0.59, "methods'_agreement_beyond_0.05_eV": {"on_each_member's_sign": {"agree": 2, "disagree": 0}, "on_each_pair's_order": {"agree": 1, "disagree": 0}}}}}, "hops": [{"hop": 1, "cell": 1, "between_sites_of": "Ta", "no_barrier": "From both sites the guest relaxed to within 1 Å of one place, so it makes no hop between them.", "no_binding": "The guest's places with and without the vacancy are 1.4 Å apart, so the difference between two sites might count as binding.", "doubts": ["At the start, the guest lies over 1 Å from its place in the hop of the host's own atom."], "substitution_energy_eV": {"r²SCAN": 1.84, "PBEsol": 1.79, "RPBE": 1.72}, "barrier_of_the_host's_own_atom_eV": {"r²SCAN": 1.83, "PBEsol": 1.65, "RPBE": 1.61}, "vacancy's_formation_energy_with_no_guest_eV": {"r²SCAN": 1.97, "PBEsol": 2.22, "RPBE": 1.62}, "in_r²SCAN": {"with_no_vacancy": {"distance_from_the_site_Å": 0.1, "neighbours": {"N": {"count": 2, "shortest_Å": 2.11, "mean_Å": 2.17}, "Si": {"count": 2, "shortest_Å": 2.48, "mean_Å": 2.6}, "Ta": {"count": 5, "shortest_Å": 2.8, "mean_Å": 2.94}}, "charge_e": 0.43, "volume_Å³": 12.3, "moment_μB": 0.0}, "at_the_start": {"neighbours": {"N": {"count": 1, "shortest_Å": 1.99, "mean_Å": 1.99}, "Ta": {"count": 4, "shortest_Å": 2.78, "mean_Å": 2.99}}, "charge_e": 0.3, "volume_Å³": 15.3, "moment_μB": 0.0, "atoms_near": "N -1.46 1.35 0.17; Ta 2.31 -0.77 -1.35; Ta 0.74 -2.53 0.91; Si -1.77 -1.32 1.73; Si 0.25 -0.38 -3.05; N -2.72 -1.02 -1.12; Si 2.70 -0.69 1.42; Ta -0.64 2.95 -0.82; Ta 2.70 1.74 0.49; Ta -1.86 -2.77 -0.55; N 1.47 2.23 2.08; Ta -3.37 0.44 0.20; Ta 1.30 1.96 -2.68; Si -0.44 -0.28 3.54; Si -1.23 1.45 -3.04"}}}, {"hop": 2, "cell": 1, "between_sites_of": "Ta", "barrier_eV": {"r²SCAN": 0.13, "PBEsol": 0.18, "RPBE": 0.16}, "end_over_start_eV": {"r²SCAN": 0.06, "PBEsol": 0.06, "RPBE": 0.04}, "substitution_energy_eV": {"r²SCAN": 1.75, "PBEsol": 1.8, "RPBE": 1.58}, "binding_to_the_vacancy_eV": {"r²SCAN": 0.11, "PBEsol": 0.1, "RPBE": 0.15}, "activation_over_the_host's_own_atom_eV": {"r²SCAN": -2.15, "PBEsol": -2.1, "RPBE": -1.95}, "barrier_of_the_host's_own_atom_eV": {"r²SCAN": 2.17, "PBEsol": 2.18, "RPBE": 1.96}, "vacancy's_formation_energy_with_no_guest_eV": {"r²SCAN": 1.05, "PBEsol": 1.35, "RPBE": 0.87}, "log10_of_the_hop's_rate_per_s": {"100 °C": {"r²SCAN": 11.1, "PBEsol": 10.4, "RPBE": 10.8, "spread": 0.7}, "400 °C": {"r²SCAN": 12.2, "PBEsol": 11.8, "RPBE": 12.0, "spread": 0.4}}, "in_r²SCAN": {"with_no_vacancy": {"distance_from_the_site_Å": 0.4, "neighbours": {"N": {"count": 1, "shortest_Å": 2.16, "mean_Å": 2.16}, "Si": {"count": 2, "shortest_Å": 2.68, "mean_Å": 2.71}, "Ta": {"count": 7, "shortest_Å": 2.91, "mean_Å": 3.08}}, "charge_e": 0.36, "volume_Å³": 13.3, "moment_μB": 0.0}, "at_the_start": {"neighbours": {"N": {"count": 1, "shortest_Å": 2.26, "mean_Å": 2.26}, "Si": {"count": 2, "shortest_Å": 2.63, "mean_Å": 2.69}, "Ta": {"count": 5, "shortest_Å": 3.14, "mean_Å": 3.21}}, "charge_e": 0.47, "volume_Å³": 14.5, "moment_μB": 0.0}, "at_the_top": {"neighbours": {"N": {"count": 1, "shortest_Å": 1.98, "mean_Å": 1.98}, "Si": {"count": 3, "shortest_Å": 2.38, "mean_Å": 2.57}, "Ta": {"count": 2, "shortest_Å": 2.95, "mean_Å": 3.02}}, "charge_e": 0.5, "volume_Å³": 14.9, "moment_μB": 0.0, "atoms_near": "N 0.72 1.59 -0.93; Si -1.15 -0.99 1.83; Si 0.07 -2.55 -0.40; Si 0.48 1.13 2.45; Ta -0.12 2.89 0.60; Si -2.45 1.67 0.05; Ta 1.30 0.57 -2.74; N 0.15 -1.14 -2.95; Ta -2.45 -2.43 0.07; N 2.40 -1.56 2.14"}, "moving_most_across_the_top": "the guest", "at_the_end": {"neighbours": {"N": {"count": 1, "shortest_Å": 2.14, "mean_Å": 2.14}, "Si": {"count": 2, "shortest_Å": 2.46, "mean_Å": 2.48}, "Ta": {"count": 3, "shortest_Å": 2.93, "mean_Å": 3.04}}, "charge_e": 0.49, "volume_Å³": 13.7, "moment_μB": 0.0}, "jump_Å": 2.44, "neighbours_left_behind": 6, "other_atoms_that_moved_over_1_Å": [], "band": [[0.0, 0.0], [0.4, 0.01], [0.7, 0.03], [1.2, 0.12], [0.17], [1.8, 0.15], [2.1, 0.09], [2.4, 0.06]], "moved_with_spin": false, "rise_in_the_cell's_pressure_from_start_to_top_GPa": 0.26, "estimated_change_at_a_relaxed_volume_eV": {"barrier": 0.0}}}, {"hop": 3, "cell": 2, "between_sites_of": "Ta", "no_barrier": "From both sites the guest relaxed to within 1 Å of one place, so it makes no hop between them.", "substitution_energy_eV": {"r²SCAN": 1.57, "PBEsol": 1.7, "RPBE": 1.47}, "binding_to_the_vacancy_eV": {"r²SCAN": -0.09, "PBEsol": -0.14, "RPBE": -0.04}, "barrier_of_the_host's_own_atom_eV": {"r²SCAN": 1.39, "PBEsol": 1.46, "RPBE": 1.3}, "vacancy's_formation_energy_with_no_guest_eV": {"r²SCAN": 1.2, "PBEsol": 1.54, "RPBE": 0.99}, "in_r²SCAN": {"with_no_vacancy": {"distance_from_the_site_Å": 0.4, "neighbours": {"N": {"count": 1, "shortest_Å": 2.06, "mean_Å": 2.06}, "Si": {"count": 2, "shortest_Å": 2.42, "mean_Å": 2.47}, "Ta": {"count": 6, "shortest_Å": 2.69, "mean_Å": 3.0}}, "charge_e": 0.45, "volume_Å³": 11.8, "moment_μB": 0.0}, "at_the_start": {"neighbours": {"N": {"count": 2, "shortest_Å": 2.06, "mean_Å": 2.19}, "Si": {"count": 3, "shortest_Å": 2.44, "mean_Å": 2.55}, "Ta": {"count": 3, "shortest_Å": 3.06, "mean_Å": 3.18}}, "charge_e": 0.68, "volume_Å³": 12.9, "moment_μB": 0.0, "atoms_near": "N 0.75 -1.80 -0.67; N -1.07 1.76 1.07; Si 0.70 -0.29 2.32; Si -0.07 1.30 -2.26; Si -1.80 -0.29 -1.88; N 2.65 0.38 -0.75; Ta -2.85 0.87 0.72; Ta 2.65 1.17 1.15; Ta 2.53 -1.48 -1.64; N 1.80 2.89 0.31; Ta -0.58 -2.72 -2.05; Ta 2.24 2.20 -1.70; Ta 0.42 2.95 2.01"}}}, {"hop": 4, "cell": 3, "between_sites_of": "Ta", "barrier_eV": {"r²SCAN": 1.09, "PBEsol": 1.01, "RPBE": 1.0}, "end_over_start_eV": {"r²SCAN": 0.95, "PBEsol": 0.86, "RPBE": 0.85}, "substitution_energy_eV": {"r²SCAN": 1.27, "PBEsol": 1.42, "RPBE": 1.13}, "binding_to_the_vacancy_eV": {"r²SCAN": 0.38, "PBEsol": 0.26, "RPBE": 0.35}, "activation_over_the_host's_own_atom_eV": {"r²SCAN": -0.96, "PBEsol": -0.86, "RPBE": -0.92}, "barrier_of_the_host's_own_atom_eV": {"r²SCAN": 1.68, "PBEsol": 1.61, "RPBE": 1.57}, "log10_of_the_hop's_rate_per_s": {"100 °C": {"r²SCAN": -1.9, "PBEsol": -0.7, "RPBE": -0.6, "spread": 1.3}, "400 °C": {"r²SCAN": 5.0, "PBEsol": 5.6, "RPBE": 5.7, "spread": 0.7}}, "in_r²SCAN": {"with_no_vacancy": {"distance_from_the_site_Å": 0.3, "neighbours": {"N": {"count": 1, "shortest_Å": 2.1, "mean_Å": 2.1}, "Si": {"count": 2, "shortest_Å": 2.68, "mean_Å": 2.69}, "Ta": {"count": 5, "shortest_Å": 2.73, "mean_Å": 2.96}}, "charge_e": 0.25, "volume_Å³": 13.4, "moment_μB": 0.0}, "at_the_start": {"neighbours": {"N": {"count": 1, "shortest_Å": 2.06, "mean_Å": 2.06}, "Si": {"count": 4, "shortest_Å": 2.59, "mean_Å": 2.67}, "Ta": {"count": 4, "shortest_Å": 2.76, "mean_Å": 3.0}}, "charge_e": 0.33, "volume_Å³": 14.4, "moment_μB": 0.0, "atoms_near": "N 0.76 0.86 -1.71; Si -2.45 -0.82 0.20; Si 1.16 0.16 2.40; Si -0.80 -2.35 0.99; Ta 1.76 -1.95 0.83; Si -1.84 -0.05 -2.06; Ta 2.65 0.29 -1.43; Ta -0.88 -2.55 -1.54; N 1.55 2.62 0.59; Ta -0.50 2.37 -1.95; Si 1.55 -2.21 -2.09; Ta -1.65 0.66 3.05; Ta 0.33 -0.22 -3.51"}, "at_the_top": {"neighbours": {"Si": {"count": 2, "shortest_Å": 2.47, "mean_Å": 2.58}, "Ta": {"count": 4, "shortest_Å": 2.78, "mean_Å": 3.07}}, "charge_e": 0.44, "volume_Å³": 14.6, "moment_μB": 0.0, "atoms_near": "N 0.39 2.27 -0.68; N -0.36 1.30 2.00; Si -1.16 -2.18 -0.11; Si -0.49 -1.29 -2.30; Ta 0.90 1.14 -2.37; N 2.03 -0.41 -1.96; Ta -0.36 -0.54 2.82; Si -2.64 1.53 -0.09; N 2.87 1.42 0.30; Ta -0.55 3.06 1.04; Ta 1.96 1.53 2.24; Ta -2.36 0.55 -2.55; Si 2.58 -1.03 2.17"}, "moving_most_across_the_top": "the guest", "at_the_end": {"neighbours": {"Si": {"count": 3, "shortest_Å": 2.41, "mean_Å": 2.53}, "Ta": {"count": 4, "shortest_Å": 2.82, "mean_Å": 2.9}}, "charge_e": 0.12, "volume_Å³": 15.3, "moment_μB": 0.0}, "jump_Å": 2.56, "neighbours_left_behind": 6, "other_atoms_that_moved_over_1_Å": [], "band": [[0.0, 0.0], [0.3, 0.06], [0.6, 0.29], [1.1, 0.75], [1.4, 1.03], [1.8, 1.14], [2.2, 1.02], [2.5, 0.9], [2.5, 0.93], [2.6, 0.91]], "band's_warnings": ["neb_end_point"], "moved_with_spin": false, "rise_in_the_cell's_pressure_from_start_to_top_GPa": 0.0, "estimated_change_at_a_relaxed_volume_eV": {"barrier": 0.0}}}], "run_times": ["r²SCAN relaxations and elastic bands in our DFT code, for a hop into a vacancy, 4 runs (109 atoms): 32 to 40 s each on one H200.", "searches for lower electronic states, and single points in r²SCAN, PBEsol and RPBE, in our DFT code, 7 runs (109 to 110 atoms): 40 to 133 s each on one H200.", "a search for paths on the learned potential PET-MAD-S 1.6, 4 runs (109 atoms): 56 to 527 s each on 4 vCPUs (AMD EPYC).", "r²SCAN relaxations and elastic bands in our DFT code, for a hop into a vacancy, 4 runs (109 atoms): 27 to 49 s each on one H100.", "searches for lower electronic states, and single points in r²SCAN, PBEsol and RPBE, in our DFT code, 8 runs (109 to 110 atoms): 37 to 128 s each on one H100.", "r²SCAN relaxations in our DFT code, of a guest on the host's site, 4 runs (110 atoms): 321 to 595 s each on 8 vCPUs (Intel Xeon).", "r²SCAN relaxation of an element's crystal in our DFT code, 2 runs (1 to 2 atoms): 9 to 11 s each on 8 vCPUs (AMD EPYC).", "PBEsol relaxation of an element's crystal in our DFT code, 2 runs (1 to 2 atoms): 6 to 8 s each on 8 vCPUs (AMD EPYC).", "RPBE relaxation of an element's crystal in our DFT code, 2 runs (1 to 2 atoms): 7 to 9 s each on 8 vCPUs (AMD EPYC)."]}